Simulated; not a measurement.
{"formula": "SrPd3Rh4O12", "space_group": "Im-3", "property": "band gap", "method": {"name": "HSE06, without phonons or spin–orbit coupling", "program": "dft", "known_error": "In our tests HSE06 and r²SCAN disagreed on which magnets are half-metals, as on Co₂MnSi and Co₂FeSi, and we have no test of one spin's gap against measurement."}, "notes": ["HSE06 exaggerates a metal's splitting of the spins, and can make a half-metal of one that really has no such gap, or no moments.", "The calculation keeps the crystal's symmetry, so it could miss a gap that needs orbitals or charges to order, or atoms to pair.", "Spin–orbit coupling, which is left out, can open a gap in a partly filled 4d or 5d shell.", "An atomic sphere holds only a third to three quarters of a 4d or 5d ion's spin.", "The remaining notes are on the crystal's structure and ground state.", "Without a U, r²SCAN can turn an insulating oxide or halide with moments into a metal.", "r²SCAN can give a metal moments that are too large, or that the real one lacks, and can choose the wrong order."], "caution": "Some of these results are doubtful; see the notes after them.", "structure": {"cell": {"a": 7.553}, "sites": [["Sr", "2a", 0, 0, 0], ["Pd", "6b", 0, 0.5, 0.5], ["Rh", "8c", 0.25, 0.25, 0.25], ["O", "24g", 0, 0.1776, 0.3059]], "relaxed_in": "r²SCAN", "starting_structure": "a calculated one from the Alexandria database"}, "values": {"band_gap_eV": 0.0, "gap_of_one_spin_eV": 2.14, "sizes_of_the_largest_moments_within_atomic_spheres_μB": {"Rh": 0.3, "Pd": 0.29, "O": 0.13}}, "ground_state": {"method": "r²SCAN", "program": "dft", "energy_above_hull_meV_per_atom": 50, "band_gap_eV": 0.0, "magnetic_order": "ferromagnetic"}, "notes_on_the_results": {"notes": ["It is a half-metal in HSE06: the majority spin has a gap of 2.14 eV, with the Fermi level about 0.3 eV above the gap's lower edge.", "In r²SCAN it isn't a half-metal.", "HSE06's run for the gap ends with other moments than the ground state's: the net moment per formula unit goes from 2.07 to 4.00 μB."]}, "run_times": {"this_property": ["HSE06 single point with band energies (20 atoms, 4×4×4 k-mesh, bands at 3 k-points, spin-polarised): 56 s on 16 vCPUs (AMD EPYC).", "PBEsol+U single point (20 atoms, 3×3×3 k-mesh, spin-polarised): 9 s on 4 vCPUs (AMD EPYC).", "HSE06 single point (20 atoms, 4×4×4 k-mesh, spin-polarised): 1.8 min on 16 vCPUs (Intel Xeon).", "Together these used 45 vCPU-minutes."]}}